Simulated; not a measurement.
{"formula": "Cs2PaOI5", "space_group": "I4mm", "property": "refractive index and optical absorption", "method": {"name": "r²SCAN with spin–orbit coupling, by independent particles, with the shift that would give HSE06's gap without the coupling, and without excitons, local fields or phonons", "program": "dft", "known_error": "In our tests it missed 15 measured gaps of compounds of Tl, Pb or Bi by 0.4 eV on average, mostly too low, and eight refractive indices were 4% too high."}, "notes": ["Each transition is smeared by 0.1 eV, which limits how well an onset is placed.", "r²SCAN misplaces the f levels of Pa, so the transitions from or to them are unreliable.", "The remaining notes are on the crystal's structure and ground state.", "Few compounds of Pa have been made, so a missing competing phase is likelier than usual.", "Where empty 5f levels set the gap, that in r²SCAN+rVV10 can be far narrower than a hybrid functional's, and we haven't tested it against measurement.", "With spin–orbit coupling a gap in r²SCAN+rVV10 is usually too narrow, so it needn't be nearer the real one than the gap without."], "structure": {"cell": {"a": 8.48, "c": 11.019}, "sites": [["Cs", "4b", 0, 0.5, 0], ["Pa", "2a", 0, 0, 0.2341], ["O", "2a", 0, 0, 0.0692], ["I", "2a", 0, 0, 0.5058], ["I", "8c", 0.2544, 0.2544, 0.2512]], "relaxed_in": "r²SCAN+rVV10", "starting_structure": "a calculated one from the Alexandria database"}, "values": {"refractive_index_at_long_wavelengths": 1.9, "electronic_permittivity": 3.61, "refractive_index_at_589_nm": 1.97, "refractive_index_at_589_nm_by_polarisation": {"across c": 1.98, "along c": 1.96}, "birefringence_at_long_wavelengths": 0.016, "birefringence_at_589_nm": 0.021, "abbe_number": 16, "onset_of_direct_absorption_at_1_per_μm_eV": 3.18, "onset_above_band_gap_eV": 0.16, "onset_of_direct_absorption_at_10_per_μm_eV": 3.85, "direct_absorption_at_589_nm_per_μm": 0, "efficiency_of_an_ideal_solar_cell_0.5_μm_thick_by_direct_absorption_percent": 2.9}, "ground_state": {"method": "r²SCAN+rVV10", "program": "dft", "energy_above_hull_meV_per_atom": 46, "magnetic_order": "none"}, "notes_on_the_results": {"notes": ["Every transition is moved up by 1.12 eV, which without the coupling would make the least direct gap 3.37 eV, as in HSE06. The coupling narrows r²SCAN's least direct gap by 0.30 eV, to 1.95 eV, which the shift makes 3.07 eV. It narrows r²SCAN's band gap by 0.34 eV, and the same change turns the 3.36 eV in HSE06 into 3.02 eV.", "The polarisations' onsets lie close together: their spread, from where one reaches 1 per μm to where all do, is 0.02 eV.", "Up to 10 eV, the mean ε₂, smoothed by 0.1 eV, has peaks of 2.0 at 4.3 eV, 2.3 at 5.5 eV and 5.5 at 8.0 eV.", "Sunlight (AM1.5G) offers 1.8 mA/cm² above the band gap of 3.02 eV, of which a film 500 nm thick on a mirror, with no reflection at its front, absorbs 1.2. With only the radiative loss of a perfect absorber with that gap, a film's efficiency would be 2.9%.", "Without the coupling, by the same functional and shift, absorption would reach 1 per μm at 3.49 eV, which is 0.13 eV above its band gap of 3.36 eV; the spread between polarisations would be 0.17 eV; the index at 589 nm would be 1.97; the Abbe number would be 16.8; a film's efficiency would be 1.3%."]}, "run_times": {"this_property": ["r²SCAN single point, 2 runs (9 atoms): 12 s (3×3×3 k-mesh) and 21 s (5×5×5 k-mesh) on 4 vCPUs (Intel Xeon).", "r²SCAN single point with band energies, 2 runs (9 atoms, 3×3×3 k-mesh): 10 s (bands at 3 k-points) and 21 s (bands at 37 k-points) on 4 vCPUs (Intel Xeon).", "HSE06 single point with band energies (9 atoms, 3×3×3 k-mesh, bands at 4 k-points): 96 s on 16 vCPUs (Intel Xeon).", "r²SCAN+SOC single point with band energies (9 atoms, 3×3×3 k-mesh, with a search for the band edges over many further k-points): 41 s on 16 vCPUs (Intel Xeon).", "r²SCAN+SOC single point with independent-particle optics (9 atoms, 75 k-points, 4,800-point k-mesh for the optics, 156 empty bands): 65 min on 32 vCPUs (Intel Xeon).", "r²SCAN single point with independent-particle optics (9 atoms, 75 k-points, 4,800-point k-mesh for the optics, 139 bands): 3.4 min on 16 vCPUs (Intel Xeon).", "r²SCAN single point with independent-particle optics (9 atoms, 75 k-points, 139 bands, k·p interpolation between the k-points): 76 s on 4 vCPUs (Intel Xeon).", "Together these used 36 vCPU-hours."]}}